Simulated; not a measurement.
{"series": "the reactions of one bond (at Hf6–O191, one of the stack's own Hf–O bonds) in a stack of amorphous HfO₂ on amorphous SiO₂, by the reagent", "what_changes": "the reagent", "about": "These values are gathered from the members' own records, and the series may have further members that aren't given here. A pair of members is compared in the methods that have both. The methods disagree on it if two put it in opposite orders, each by more than any stated margin, and it's otherwise too close to tell if one is within that margin. Signs are counted likewise. A percentage is null where the mean size is within the margin. Agreement between methods doesn't show that they're right.", "quantities": [{"quantity": "the barrier from the start, in eV", "methods_and_checks": ["Plane-wave PAW DFT, with waves that fade out about a cutoff of 510 eV and end at 561, the one k-point (¼, ¼, ¼) and 0.01 eV of Gaussian smearing. A learned potential proposed each route, and r²SCAN and HSE06 each relaxed its ends and its elastic band, unless a member's note says otherwise. The other hybrids are single points on HSE06's path, and the other functionals on r²SCAN's. Each member has its own lowest route, so the partner atoms can differ, as well as what the series changes. A route has a start and an end. Each is this route's own local minimum, with the reactants or the products side by side, and their lowest form can lie well under it. Against 10 measured activation energies of H₂'s reaction with dangling bonds and of the H's loss, with zero-point terms, HSE06 was 0.35 eV off on average (16% of their size). That missed our marks, but beat predicting no change between like cases. The others' mean misses were: HISS 0.36 eV (17%), r²SCAN 0.39 eV (18%). At the Si and Ge of a channel, its barriers counted from H₂ in the gas were on average 0.33 eV too low (21%), and its energies to free an H atom 0.48 eV too high (18%). Some of the measured barriers count from H₂ dissolved in the oxide, which could move that first error by 0.1 eV (6%) either way. Those are all in Si, SiGe, SiC or SiO₂, and no other material's, passivant's or step's energy was checked."], "members": [{"member": "HF", "note": "The step is Hf–O + HF → Hf–F + H–O. In HSE06 the end lies under 0.03 eV below the top, and so is hardly a minimum. The two paths differ in whether Hf6–O191 changes, so some of the functionals' spread may come from that.", "HSE06": 1.17, "HISS": 1.15, "r²SCAN": 1.13, "r²SCAN+rVV10": 1.12, "RPBE": 1.23}, {"member": "H₂", "note": "The step is Hf–O + H₂ → Hf–H + H–O.", "HSE06": 1.87, "HISS": 1.99, "r²SCAN": 1.93, "r²SCAN+rVV10": 1.92, "RPBE": 1.84}], "agreement": {"margin": 0.05, "all methods": {"on_each_member's_sign": {"agree": 2, "disagree": 0}, "on_each_pair's_order": {"agree": 1, "disagree": 0}}, "HISS against HSE06": {"on_each_member's_sign": {"agree": 2, "disagree": 0}, "on_each_pair's_order": {"agree": 1, "disagree": 0}, "mean_difference": 0.05, "mean_absolute_difference_as_percent_of_the_mean_size": 4.6, "mean_absolute_difference_in_changes_between_members_as_percent_of_their_mean_size": 20.0}, "r²SCAN against HSE06": {"on_each_member's_sign": {"agree": 2, "disagree": 0}, "on_each_pair's_order": {"agree": 1, "disagree": 0}, "mean_difference": 0.01, "mean_absolute_difference_as_percent_of_the_mean_size": 3.3, "mean_absolute_difference_in_changes_between_members_as_percent_of_their_mean_size": 14.3}, "r²SCAN+rVV10 against HSE06": {"on_each_member's_sign": {"agree": 2, "disagree": 0}, "on_each_pair's_order": {"agree": 1, "disagree": 0}, "mean_difference": 0.0, "mean_absolute_difference_as_percent_of_the_mean_size": 3.3, "mean_absolute_difference_in_changes_between_members_as_percent_of_their_mean_size": 14.3}, "RPBE against HSE06": {"on_each_member's_sign": {"agree": 2, "disagree": 0}, "on_each_pair's_order": {"agree": 1, "disagree": 0}, "mean_difference": 0.015, "mean_absolute_difference_as_percent_of_the_mean_size": 3.0, "mean_absolute_difference_in_changes_between_members_as_percent_of_their_mean_size": 12.9}}}, {"quantity": "the reverse barrier, in eV", "methods_and_checks": ["Plane-wave PAW DFT, with waves that fade out about a cutoff of 510 eV and end at 561, the one k-point (¼, ¼, ¼) and 0.01 eV of Gaussian smearing. A learned potential proposed each route, and r²SCAN and HSE06 each relaxed its ends and its elastic band, unless a member's note says otherwise. The other hybrids are single points on HSE06's path, and the other functionals on r²SCAN's. Each member has its own lowest route, so the partner atoms can differ, as well as what the series changes. A route has a start and an end. Each is this route's own local minimum, with the reactants or the products side by side, and their lowest form can lie well under it. Against 10 measured activation energies of H₂'s reaction with dangling bonds and of the H's loss, with zero-point terms, HSE06 was 0.35 eV off on average (16% of their size). That missed our marks, but beat predicting no change between like cases. The others' mean misses were: HISS 0.36 eV (17%), r²SCAN 0.39 eV (18%). At the Si and Ge of a channel, its barriers counted from H₂ in the gas were on average 0.33 eV too low (21%), and its energies to free an H atom 0.48 eV too high (18%). Some of the measured barriers count from H₂ dissolved in the oxide, which could move that first error by 0.1 eV (6%) either way. Those are all in Si, SiGe, SiC or SiO₂, and no other material's, passivant's or step's energy was checked."], "members": [{"member": "HF", "note": "The step is Hf–O + HF → Hf–F + H–O. In HSE06 the end lies under 0.03 eV below the top, and so is hardly a minimum. The two paths differ in whether Hf6–O191 changes, so some of the functionals' spread may come from that.", "HSE06": 0.02, "HISS": 0.03, "r²SCAN": 0.04, "r²SCAN+rVV10": 0.06, "RPBE": 0.01}, {"member": "H₂", "note": "The step is Hf–O + H₂ → Hf–H + H–O.", "HSE06": 0.3, "HISS": 0.34, "r²SCAN": 0.28, "r²SCAN+rVV10": 0.27, "RPBE": 0.29}], "agreement": {"margin": 0.05, "all methods": {"on_each_member's_sign": {"agree": 1, "disagree": 0, "too_close_to_tell": 1}, "on_each_pair's_order": {"agree": 1, "disagree": 0}}, "HISS against HSE06": {"on_each_member's_sign": {"agree": 1, "disagree": 0, "too_close_to_tell": 1}, "on_each_pair's_order": {"agree": 1, "disagree": 0}, "mean_difference": 0.025, "mean_absolute_difference_as_percent_of_the_mean_size": 15.6, "mean_absolute_difference_in_changes_between_members_as_percent_of_their_mean_size": 10.7}, "r²SCAN against HSE06": {"on_each_member's_sign": {"agree": 1, "disagree": 0, "too_close_to_tell": 1}, "on_each_pair's_order": {"agree": 1, "disagree": 0}, "mean_difference": 0.0, "mean_absolute_difference_as_percent_of_the_mean_size": 12.5, "mean_absolute_difference_in_changes_between_members_as_percent_of_their_mean_size": 14.3}, "r²SCAN+rVV10 against HSE06": {"on_each_member's_sign": {"agree": 1, "disagree": 0, "too_close_to_tell": 1}, "on_each_pair's_order": {"agree": 1, "disagree": 0}, "mean_difference": 0.005, "mean_absolute_difference_as_percent_of_the_mean_size": 21.9, "mean_absolute_difference_in_changes_between_members_as_percent_of_their_mean_size": 25.0}, "RPBE against HSE06": {"on_each_member's_sign": {"agree": 1, "disagree": 0, "too_close_to_tell": 1}, "on_each_pair's_order": {"agree": 1, "disagree": 0}, "mean_difference": -0.01, "mean_absolute_difference_as_percent_of_the_mean_size": 6.3, "mean_absolute_difference_in_changes_between_members_as_percent_of_their_mean_size": 0.0}}}, {"quantity": "the reaction energy, in eV", "methods_and_checks": ["Plane-wave PAW DFT, with waves that fade out about a cutoff of 510 eV and end at 561, the one k-point (¼, ¼, ¼) and 0.01 eV of Gaussian smearing. A learned potential proposed each route, and r²SCAN and HSE06 each relaxed its ends and its elastic band, unless a member's note says otherwise. The other hybrids are single points on HSE06's path, and the other functionals on r²SCAN's. Each member has its own lowest route, so the partner atoms can differ, as well as what the series changes. A route has a start and an end. Each is this route's own local minimum, with the reactants or the products side by side, and their lowest form can lie well under it. Against 10 measured activation energies of H₂'s reaction with dangling bonds and of the H's loss, with zero-point terms, HSE06 was 0.35 eV off on average (16% of their size). That missed our marks, but beat predicting no change between like cases. The others' mean misses were: HISS 0.36 eV (17%), r²SCAN 0.39 eV (18%). At the Si and Ge of a channel, its barriers counted from H₂ in the gas were on average 0.33 eV too low (21%), and its energies to free an H atom 0.48 eV too high (18%). Some of the measured barriers count from H₂ dissolved in the oxide, which could move that first error by 0.1 eV (6%) either way. Those are all in Si, SiGe, SiC or SiO₂, and no other material's, passivant's or step's energy was checked."], "members": [{"member": "HF", "note": "The step is Hf–O + HF → Hf–F + H–O. In HSE06 the end lies under 0.03 eV below the top, and so is hardly a minimum. The two paths differ in whether Hf6–O191 changes, so some of the functionals' spread may come from that.", "HSE06": 1.15, "HISS": 1.12, "r²SCAN": 1.08, "r²SCAN+rVV10": 1.06, "RPBE": 1.22}, {"member": "H₂", "note": "The step is Hf–O + H₂ → Hf–H + H–O.", "HSE06": 1.57, "HISS": 1.65, "r²SCAN": 1.65, "r²SCAN+rVV10": 1.65, "RPBE": 1.55}], "agreement": {"margin": 0.05, "all methods": {"on_each_member's_sign": {"agree": 2, "disagree": 0}, "on_each_pair's_order": {"agree": 1, "disagree": 0}}, "HISS against HSE06": {"on_each_member's_sign": {"agree": 2, "disagree": 0}, "on_each_pair's_order": {"agree": 1, "disagree": 0}, "mean_difference": 0.025, "mean_absolute_difference_as_percent_of_the_mean_size": 4.0, "mean_absolute_difference_in_changes_between_members_as_percent_of_their_mean_size": 26.2}, "r²SCAN against HSE06": {"on_each_member's_sign": {"agree": 2, "disagree": 0}, "on_each_pair's_order": {"agree": 1, "disagree": 0}, "mean_difference": 0.005, "mean_absolute_difference_as_percent_of_the_mean_size": 5.5, "mean_absolute_difference_in_changes_between_members_as_percent_of_their_mean_size": 35.7}, "r²SCAN+rVV10 against HSE06": {"on_each_member's_sign": {"agree": 2, "disagree": 0}, "on_each_pair's_order": {"agree": 1, "disagree": 0}, "mean_difference": -0.005, "mean_absolute_difference_as_percent_of_the_mean_size": 6.2, "mean_absolute_difference_in_changes_between_members_as_percent_of_their_mean_size": 40.5}, "RPBE against HSE06": {"on_each_member's_sign": {"agree": 2, "disagree": 0}, "on_each_pair's_order": {"agree": 1, "disagree": 0}, "mean_difference": 0.025, "mean_absolute_difference_as_percent_of_the_mean_size": 3.3, "mean_absolute_difference_in_changes_between_members_as_percent_of_their_mean_size": 21.4}}}, {"quantity": "the top's height over the separated reactants, with the site neutral, any molecule in the gas and any carrier at the band edge of amorphous HfO₂, in eV", "methods_and_checks": ["Plane-wave PAW DFT, with waves that fade out about a cutoff of 510 eV and end at 561, the one k-point (¼, ¼, ¼) and 0.01 eV of Gaussian smearing. A learned potential proposed each route, and r²SCAN and HSE06 each relaxed its ends and its elastic band, unless a member's note says otherwise. The other hybrids are single points on HSE06's path, and the other functionals on r²SCAN's. Each member has its own lowest route, so the partner atoms can differ, as well as what the series changes. A route has a start and an end. Each is this route's own local minimum, with the reactants or the products side by side, and their lowest form can lie well under it. Against 10 measured activation energies of H₂'s reaction with dangling bonds and of the H's loss, with zero-point terms, HSE06 was 0.35 eV off on average (16% of their size). That missed our marks, but beat predicting no change between like cases. The others' mean misses were: HISS 0.36 eV (17%), r²SCAN 0.39 eV (18%). At the Si and Ge of a channel, its barriers counted from H₂ in the gas were on average 0.33 eV too low (21%), and its energies to free an H atom 0.48 eV too high (18%). Some of the measured barriers count from H₂ dissolved in the oxide, which could move that first error by 0.1 eV (6%) either way. Those are all in Si, SiGe, SiC or SiO₂, and no other material's, passivant's or step's energy was checked."], "members": [{"member": "HF", "note": "The step is Hf–O + HF → Hf–F + H–O. In HSE06 the end lies under 0.03 eV below the top, and so is hardly a minimum. The two paths differ in whether Hf6–O191 changes, so some of the functionals' spread may come from that.", "HSE06": 1.33, "HISS": 1.25, "r²SCAN": 1.02, "r²SCAN+rVV10": 0.8, "RPBE": 1.86}, {"member": "H₂", "note": "The step is Hf–O + H₂ → Hf–H + H–O.", "HSE06": 2.29, "HISS": 2.35, "r²SCAN": 2.25, "r²SCAN+rVV10": 2.11, "RPBE": 2.57}], "agreement": {"margin": 0.05, "all methods": {"on_each_member's_sign": {"agree": 2, "disagree": 0}, "on_each_pair's_order": {"agree": 1, "disagree": 0}}, "HISS against HSE06": {"on_each_member's_sign": {"agree": 2, "disagree": 0}, "on_each_pair's_order": {"agree": 1, "disagree": 0}, "mean_difference": -0.01, "mean_absolute_difference_as_percent_of_the_mean_size": 3.9, "mean_absolute_difference_in_changes_between_members_as_percent_of_their_mean_size": 14.6}, "r²SCAN against HSE06": {"on_each_member's_sign": {"agree": 2, "disagree": 0}, "on_each_pair's_order": {"agree": 1, "disagree": 0}, "mean_difference": -0.175, "mean_absolute_difference_as_percent_of_the_mean_size": 9.7, "mean_absolute_difference_in_changes_between_members_as_percent_of_their_mean_size": 28.1}, "r²SCAN+rVV10 against HSE06": {"on_each_member's_sign": {"agree": 2, "disagree": 0}, "on_each_pair's_order": {"agree": 1, "disagree": 0}, "mean_difference": -0.355, "mean_absolute_difference_as_percent_of_the_mean_size": 19.6, "mean_absolute_difference_in_changes_between_members_as_percent_of_their_mean_size": 36.5}, "RPBE against HSE06": {"on_each_member's_sign": {"agree": 2, "disagree": 0}, "on_each_pair's_order": {"agree": 1, "disagree": 0}, "mean_difference": 0.405, "mean_absolute_difference_as_percent_of_the_mean_size": 22.4, "mean_absolute_difference_in_changes_between_members_as_percent_of_their_mean_size": 26.0}}}]}